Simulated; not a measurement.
{"formula": "BaMgO2", "space_group": "P4/nmm", "property": "Raman spectrum", "method": {"name": "harmonic modes at Γ, from force constants, Born charges and Raman tensors by perturbation theory in r²SCAN, with Placzek's formula for a powder's areas at 532 nm and 300 K, off resonance", "program": "The DFT code, with our own scripts for the modes, their symmetries and their areas", "known_error": "In our tests on 40 insulators, half of 110 measured Raman lines were met within 1.4%, and nine in ten within 7%; the line of largest area was the one that is measured strongest in 8 of 10 crystals (whose spectra we took from memory), and no efficiency was set against a measured one."}, "notes": ["Strongest means of largest area. Widths aren't calculated, and a narrow line may stand taller.", "Only a few kinds of bond are examined in naming a mode's motion, so it may also stretch others.", "Wavevectors q are in the reciprocal axes of the conventional cell.", "The remaining notes are on the crystal's structure and ground state.", "The gap in r²SCAN is typically 20 to 30% too narrow, by our tests."], "caution": "Some of these results are doubtful; see the notes after them.", "values": {"lines_allowed_by_symmetry": 8, "strongest_line_cm-1": 159, "strongest_line_percent_of_area": 38, "strongest_line_efficiency_1e-9_per_cm_per_sr": 54, "total_efficiency_1e-9_per_cm_per_sr": 140, "lines": [{"frequency_cm-1": 82, "symmetry": "Eg", "area_percent_of_strongest": "<1", "kinetic_energy_and_motion": "Ba 99%"}, {"frequency_cm-1": 140, "symmetry": "A1g", "area_percent_of_strongest": 66, "kinetic_energy_and_motion": "Ba 99%"}, {"frequency_cm-1": 159, "symmetry": "B1g", "area_percent_of_strongest": 100, "kinetic_energy_and_motion": "O 100%"}, {"frequency_cm-1": 199, "symmetry": "Eg", "area_percent_of_strongest": 34, "kinetic_energy_and_motion": "O 96%"}, {"frequency_cm-1": 320, "symmetry": "A1g", "area_percent_of_strongest": 23, "kinetic_energy_and_motion": "Mg 57%, O 43%"}, {"frequency_cm-1": 351, "symmetry": "Eg", "area_percent_of_strongest": 2, "kinetic_energy_and_motion": "Mg 89%"}, {"frequency_cm-1": 478, "symmetry": "A1g", "area_percent_of_strongest": 13, "kinetic_energy_and_motion": "O 57%, Mg 43%; stretches Mg–O"}, {"frequency_cm-1": 550, "symmetry": "Eg", "area_percent_of_strongest": 21, "kinetic_energy_and_motion": "O 93%; stretches Mg–O"}], "optical_modes_by_where_symmetry_allows_them": {"Raman": "3A1g + B1g + 4Eg", "infrared": "3A2u + 3Eu"}, "mean_electronic_permittivity": 3.69}, "structure": {"origin_choice": 2, "cell": {"a": 3.935, "c": 7.799}, "sites": [["Ba", "2c", 0.25, 0.25, 0.3227], ["Mg", "2c", 0.25, 0.25, 0.921], ["O", "2a", 0.75, 0.25, 0], ["O", "2c", 0.25, 0.25, 0.6609]], "relaxed_in": "r²SCAN", "starting_structure": "a calculated one from the Alexandria database"}, "ground_state": {"method": "r²SCAN", "program": "dft", "energy_above_hull_meV_per_atom": 35, "magnetic_order": "none"}, "notes_on_the_results": {"notes": ["The line at 140 cm⁻¹ is 66% as strong as the strongest, so the calculation's error could make them change places.", "In the vibration at 159 cm⁻¹, with the largest move of an atom taken as 0.1 Å, the first-order changes of length include −0.03 to +0.03 Å for Mg–O (2.03 to 2.06 Å long, and changing most at 2.06).", "For the three strongest lines, the sites with at least 15% of the kinetic energy are: O1 (100%) in the B1g line at 159 cm⁻¹; Ba (99%) in the A1g line at 140 cm⁻¹; O2 (96%) in the Eg line at 199 cm⁻¹. An element's sites are numbered in the structure's order.", "Its harmonic spectrum, by frozen waves, has a mode of 21i cm⁻¹ at q = (1/8, 1/8, 0), so the crystal may distort at 0 K, and all of this is for the undistorted structure."]}, "run_times": {"this_property": ["r²SCAN DFPT Γ-point phonons, permittivity and Born charges with their ground state (8 atoms, 64 k-points, further k-points of its own for the field's response): 36 s on 4 vCPUs (AMD EPYC).", "r²SCAN DFPT Raman tensors and χ⁽²⁾ with their ground state (8 atoms, 32 k-points, 256-point k-mesh for the density and further k-points of its own for the field's response): 23 s on 16 vCPUs (AMD EPYC).", "Together these used 8.5 vCPU-minutes."]}}